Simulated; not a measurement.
{"formula": "MgZnSe2", "space_group": "P-4m2", "property": "point defect", "of": {"defect": "Li on Zn's site"}, "method": {"name": "HSE06 supercell at one k-point, with the atoms relaxed from where r²SCAN+rVV10 left them after a search in PBEsol, and corrected for its size, with r²SCAN+rVV10's changes of energy in a larger supercell of 96 atoms", "program": "VASP 6.6.1, with our DFT code for the band gap and the permittivities, and pydefect 0.10.1 for the correction", "known_error": "Only two deep acceptors' levels were checked, which were 0.06 and 0.13 eV deeper than measured; it binds localised holes less deeply than our study in r²SCAN, by up to 2 eV in the widest gaps; those tests had no larger supercell and no relaxation in the hybrid."}, "notes": ["Charges from +1 to −1 were calculated, in a supercell of 48 atoms whose images lie 10.8 Å apart. There, at one mean-value k-point, away from Γ, VASP relaxed ten defect structures with PBEsol, and then, with r²SCAN+rVV10, the best at each charge that the defect held. A relaxation stops, often at its first step in the second functional, once it is predicted to gain under 4 meV more in the first or 8 meV in the second, and that gain is counted. One that runs out of steps may have up to 50 meV left. The size correction (after Kumagai and Oba) uses a static permittivity of 7.8 to 8.1 by axis.", "This Li has no valence electron left to give once the defect's charge is −1, so at +1 the further holes are on the host's atoms, some of which may have formed a new bond. Only the nearest neighbours are listed, so longer bonds may be left out.", "The remaining notes are on the crystal's structure and ground state.", "The gap in r²SCAN+rVV10 is typically 20 to 30% too narrow, by our tests."], "caution": "Some of these results are doubtful; see the notes after them.", "structure": {"cell": {"a": 4.08, "c": 5.817}, "sites": [["Mg", "1a", 0, 0, 0], ["Zn", "1c", 0.5, 0.5, 0.5], ["Se", "2g", 0, 0.5, 0.2629]], "relaxed_in": "r²SCAN+rVV10", "starting_structure": "an ordered model of a disordered alloy, made by putting other elements into a structure from the Materials Project or the Crystallography Open Database and relaxing it with the learned potential PET-OMat"}, "values": {"host_band_gap_eV": 2.94, "stable_charges": null, "transition_levels": [{"charges": "+1/-1", "above_valence_band_eV": null, "below_conduction_band_eV": null}]}, "ground_state": {"method": "r²SCAN+rVV10", "program": "our DFT code", "energy_above_hull_meV_per_atom": 30, "magnetic_order": "none"}, "notes_on_the_results": {"notes": ["VASP then relaxed the perfect cell and four of the defect's structures in HSE06, on the same lattice but without dispersion forces. The perfect cell's atoms moved by up to 0.01 Å, which gained 0.00 eV, and the defect's structures were given the same moves beforehand. The valence-band top is the perfect cell's highest level, moved by r²SCAN's step from its k-point to the true top, and the gap of 2.9 eV is HSE06's by our DFT code.", "With r²SCAN+rVV10, VASP also relaxed the states that are stable or nearly so in a larger supercell, of 96 atoms whose images lie 14.2 Å apart, and corrected them likewise. That changed their energies by +0.08 eV at +1, +0.04 eV at 0 and 0.00 eV at −1. HSE06 wasn't run in that cell, and its energies at those charges are given the same changes.", "As the Fermi level rises through the gap, the defect's charge seems to go from +1 to −1. (+1/−1) isn't settled: at a charge of 0, the study in r²SCAN, with self-interaction taken out, traps its hole, and the hybrid binds it less than that study does, and by under 0.6 eV if at all, starting from a structure from that study. Whatever that state's energy, the charges +1 and −1 cross 0.39 eV above the valence-band top and 2.55 eV below the conduction-band bottom, so the acceptor level is at least that deep. The charge of +1 may not be stable at all, since the state at a charge of 0 may lie lower.", "Counting from the valence-band top, the study from r²SCAN+rVV10's energies, in the same gap, has (0/−1) at 0.53 eV. That study's energy at a charge of 0 isn't plain r²SCAN's, whose self-interaction tends to spread a carrier. The trapped hole's energy is taken from its orbital, as calculated in the same structure without that carrier.", "At a charge of −1, it has 4 Se at 2.50 Å, where Zn had 4 Se at 2.47 Å. At a charge of +1, it has 4 Se at 2.38 to 2.53 Å, where Zn had 4 Se at 2.47 Å, and lies 0.6 Å off the site, and 2 Se atoms have moved 0.9 Å off their sites.", "The defect's own relaxation in HSE06 gained 0.01 eV at +1 and 0.00 eV at −1. With self-interaction taken out, the study in r²SCAN traps a hole 0.53 eV from the valence-band top, at a charge of 0. Methods can differ by half an eV or more on such a carrier, even on one structure.", "These further numbers aren't settled. A state at a charge of 0 isn't counted, since a carrier is bound less than in r²SCAN with its self-interaction taken out. If it is counted, then by HSE06's own states, at +1, 0 and −1, the metastable (0/−1) lies 0.23 eV above the valence-band top. The energy of so spread a hole depends on the cell. At its one k-point, the perfect crystal's highest filled level lies 0.24 eV below the valence-band top, and the hole gains up to 0.11 eV by exchange with itself.", "No starting structure put a second hole into the first one's distortion, so a state with two may lie lower than any here, which would deepen its level or add one.", "HSE06 often makes so wide a gap too narrow, by a few tenths of an eV or, in the widest, by over 2 eV, so levels may lie further from one edge or both than is given, and one just inside the true gap may be missed.", "The remaining notes are on the crystal's structure and ground state.", "Another structure of this formula, one from Alexandria in space group Pna2_1, lies 6 meV per atom below the crystal."]}, "run_times": {"this_property": ["Our DFT code, r²SCAN single point, 2 runs (4 atoms): 5 s (96 k-points) and 6 s (392 k-points) on 4 vCPUs (AMD EPYC).", "Our DFT code, r²SCAN single point with band energies, 3 runs (4 atoms): from 4 s (96 k-points, bands at 3 k-points) to 8 s (96 k-points, bands at 78 k-points) on 4 vCPUs (AMD EPYC), summing to 17 s.", "Our DFT code, HSE06 single point with band energies (4 atoms, 108 k-points, bands at 1 k-point): 15 s on 16 vCPUs (AMD EPYC).", "Our DFT code, r²SCAN DFPT Γ-point phonons, permittivity and Born charges with their ground state (4 atoms, 150 k-points, further k-points of its own for the field's response): 31 s on 4 vCPUs (AMD EPYC).", "pydefect, finite-size charge corrections, 19 runs: 2 to 4 s each on 4 vCPUs, summing to 48 s.", "Its runs, timed or not, include those on the perfect crystal, and the semilocal search for the defect's structures."]}}